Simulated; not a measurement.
{"formula": "Sr3(AsO4)2", "space_group": "R-3m", "property": "spin–orbit splittings at the band edges", "method": {"name": "r²SCAN with spin–orbit coupling", "program": "dft", "known_error": "In our tests on 11 semiconductors with no atom heavier than tellurium, r²SCAN's split-off energies were typically 5% under the measured ones (in Carrier and Wei, arXiv:cond-mat/0403409), while its gaps are usually too narrow, and its spin splittings have had only one test against measurement (Sakano et al., arXiv:1205.3005)."}, "notes": ["The bands, and so the gap, were made self-consistent with spin–orbit coupling, with no atom moved.", "The crystal has an inversion, which with time reversal keeps every level twofold, so no band's spins are split.", "Coordinates of k are in the reciprocal axes of the conventional cell.", "The remaining notes are on the crystal's structure and ground state.", "The gap in r²SCAN is typically 20 to 30% too narrow, by our tests."], "caution": "The crystal's structure or ground state is in some doubt; see the notes after the results.", "structure": {"cell": {"a": 5.588, "c": 20.064}, "sites": [["Sr", "3a", 0, 0, 0], ["Sr", "6c", 0, 0, 0.2033], ["As", "6c", 0, 0, 0.4062], ["O", "6c", 0, 0, 0.3226], ["O", "18h", 0.1649, 0.8351, 0.5656]], "relaxed_in": "r²SCAN", "starting_structure": "a calculated one from the Materials Project"}, "values": {"r²SCAN_gap_without_the_coupling_eV": 5.03, "r²SCAN_gap_with_the_coupling_eV": 5.02, "valence_top_at": "zone-boundary point k = (0, 0, 1.5)", "conduction_bottom_at": "Γ", "valence_spin_splitting_meV": 0, "valence_spin_splitting_coefficient_α_eV_Å": 0, "conduction_spin_splitting_meV": 0, "conduction_spin_splitting_coefficient_α_eV_Å": 0}, "ground_state": {"method": "r²SCAN", "program": "dft", "energy_above_hull_meV_per_atom": 0, "magnetic_order": "none"}, "notes_on_the_results": {"notes": ["Without the coupling, neither edge is a threefold level that lies clear of the other bands, so no split-off energy is given.", "The remaining notes are on the crystal's structure and ground state.", "Learned potentials relaxed some other structures of this formula and put them higher, and DFT didn't calculate them, so one may still be lower."]}, "run_times": {"this_property": ["r²SCAN+SOC single point with band energies (13 atoms, 4×4×4 k-mesh, with a search for the band edges over many further k-points): 8 s on 16 vCPUs (AMD EPYC)."]}}